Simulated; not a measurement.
{"material": "amorphous Y₂O₃", "defect": "S in place of O", "method": "These results are calculated by density functional theory, in the hybrid HSE06 unless a key names another functional. The film is modelled by 6 periodic cells, with no surface, which were chosen from 12 for a low energy and a wide gap. First the learned potential PET-MAD-S 1.6 quenched them from the melt at about 600 K/ps, with springs to keep hot anions from pairing. r²SCAN then aged each by keeping whichever of over 100 local disturbances lowered it, and r²SCAN+rVV10 relaxed it to zero stress. Plain r²SCAN then relaxed its atoms once more. Each site is a random O atom of a cell. The film only relaxes about the defect, and isn't melted or annealed with it, so an impurity that was there during growth may be bonded otherwise. Our plane-wave PAW DFT code relaxed each charge at fixed volume and spin, first in r²SCAN (500 eV) from distorted starts and from the neighbouring charges' structures, and then in HSE06 (450 eV) from the best of those, at the k-point (¼, ¼, ¼), with Γ too for the band edges. Spin–orbit coupling and zero-point motion are left out. Charged cells have Kumagai and Oba's correction, and vertical levels that of Gake et al., both in our own code, with the film's dielectric constants from perturbation theory in r²SCAN, at Γ in one to three of its cells.", "known_error": "In our tests, mostly on vacancies, H and main-group guests in oxides and nitrides, a site's thermodynamic level in HSE06 moved by 0.05 eV in VASP at the same structures (root mean square), by 0.2 in a cell four times as large, and by 0.2 with 60% more starts, which moved a mean of six sites by 0.1. Most hardly moved, and a few by 1 eV or more. Those starts moved HSE06's vertical levels by 0.4 eV, and formation energies in both HSE06 and r²SCAN by 0.2, apart from two sites in Si₃N₄. Where we compared them, HSE06's gaps of such cells lay from about 1.5 eV under measured ones (SiO₂ and AlN) to about 1 over (Nb₂O₅), so whether a level near an edge is in a real film's gap isn't settled.", "check_against_measurements": "In HSE06, eleven vertical levels in amorphous oxides were 0.9 eV from measured absorption, photoemission and detrapping energies (root mean square), which misses our bar of 0.6, though an absorption also has the attraction that these leave out. The error in a change was 1.2 eV, against 2.1 for predicting none. HSE06's thermodynamic levels in two silicate glasses failed against redox potentials in melts: under 80% of pairs were in order, and changes were worse than predicting none. A melt compensates each charge and these cells don't, and the errors follow the defect's charge, by about 1 eV for each unit.", "definitions": "A level is the Fermi level at which two relaxed charges are equal in energy, whatever barrier lies between them. A vertical level keeps the atoms of its first charge, and has no attraction between electron and hole. Each method's edges are its own highest filled and lowest empty levels of the same cell with nothing added. They can be tail states, and they and the film's own traps can lie on the miscoordinated atoms that a fast quench leaves. U is the level at which a charge gains an electron less that at which it loses one. It is given only at sites where every carrier is on or beside the defect, so its mean needn't be the difference of the mean levels. A carrier counts as spread if under about half of it lies in a sphere of 15 atoms' volume. So small a cell can't hold a shallow, hydrogen-like state. A state with no unpaired electron is spin-restricted. Each method has its own state of each charge, which is the lowest that it found, except that one with a spread carrier has to be 0.7 eV lower to count, and one with a carrier trapped elsewhere 0.5 eV. Charges that weren't tried can be lower, as the film itself can trap further carriers. A bond is any contact within 0.45 Å of the covalent radii's sum that no third atom bridges at over 80°. Formation energies have the Fermi level at the method's own valence edge, and exchange atoms with orthorhombic S₈ and O₂ molecules. They leave out what the glass itself gained, where undoing the defect shows a gain. An atom's spin or share is that in its Voronoi cell.", "charges_tried": ["+2", "+1", "0", "−1"], "site": "3 of 6", "place_angstrom": [2.15, 4.86, 11.24], "bonds_of_the_O_that_was_there_in_r2scan": "Y at 2.16, Y at 2.20, Y at 2.38, Y at 2.78 Å", "the_host_cells_atoms_by_number_of_bonds_in_r2scan": {"O": {"3": 8, "4": 50, "5": 5}, "Y": {"5": 8, "6": 29, "7": 5}}, "structure_before_relaxing_made_from_the_r2scan_host": {"lattice_angstrom": [[11.461, 0.265, 0.094], [0.265, 11.883, 0.125], [0.094, 0.125, 11.383]], "positions_angstrom": {"O1": [6.71, 1.31, 3.44], "O2": [4.58, 6.41, 10.09], "O3": [4.72, 5.18, 1.33], "O4": [3.62, 2.58, 8.12], "O5": [1.41, 2.02, 0.9], "O6": [9.84, 6.15, 3.15], "O7": [6.94, 0.76, 10.71], "O8": [3.59, 11.79, 5.67], "O9": [6.37, 10.37, 5.08], "O10": [2.15, 11.18, 8.25], "O11": [0.48, 10.54, 5.51], "O12": [4.15, 1.92, 2.2], "O13": [1.6, 4.61, 2.91], "O14": [4.21, 11.12, 2.87], "O15": [2.88, 2.6, 5.21], "O16": [5.67, 2.54, 5.7], "O17": [8.7, 9.06, 3.64], "O18": [7.42, 6.36, 9.62], "O19": [11.04, 9.71, 8.73], "O20": [11.28, 8.02, 6.42], "O21": [7.31, 3.06, 0.83], "O22": [10.63, 5.05, 0.71], "O23": [3.86, 7.91, 2.62], "O24": [1.41, 9.98, 10.68], "O25": [9.98, 2.4, 0.68], "O26": [8.78, 3.75, 6.61], "O27": [8.49, 0.6, 5.7], "O28": [8.32, 6.71, 6.5], "O29": [1.1, 4.23, 8.65], "O30": [-0.27, 1.74, 9.38], "O31": [0.36, 8.18, 3.08], "O32": [2.91, 9.12, 5.62], "O33": [4.68, 5.31, 4.42], "O34": [1.42, 7.47, 0.61], "O35": [7.16, 11.08, 1.8], "O36": [1.02, 0.93, 3.74], "O37": [6.87, 3.22, 9.31], "O38": [7.2, 8.75, 0.53], "O39": [5.21, 5.1, 7.82], "O40": [10.17, 2.69, 3.69], "O41": [10.24, 11.42, 3.48], "O42": [10.7, 6.84, 9.01], "O43": [4.76, 9.11, 8.6], "O44": [5.89, 11.78, 7.91], "O45": [9.0, 0.25, 9.08], "O46": [8.81, 9.64, 6.3], "O47": [10.35, 11.24, 0.39], "O48": [10.15, 7.96, 0.41], "O49": [6.57, 7.58, 3.22], "O50": [7.8, 4.4, 3.88], "O51": [0.31, 1.78, 6.39], "O52": [4.58, 9.03, 11.45], "O53": [4.51, 3.21, 10.85], "O54": [9.44, 4.22, 9.52], "O55": [1.48, 11.01, 1.97], "O56": [2.05, 7.65, 8.48], "O57": [11.37, 4.82, 5.98], "O58": [4.24, 12.1, 10.81], "O59": [2.87, 5.96, 6.44], "O60": [7.75, 5.72, 1.06], "O61": [5.25, 7.91, 6.1], "O62": [7.92, 9.5, 9.15], "Y63": [11.04, 1.03, 2.0], "Y64": [9.46, 8.31, 7.87], "Y65": [5.46, 9.4, 2.04], "Y66": [8.03, 11.24, 3.84], "Y67": [7.23, 8.31, 5.23], "Y68": [8.01, 11.31, 7.62], "Y69": [7.66, 2.53, 5.04], "Y70": [4.81, 10.2, 6.58], "Y71": [10.77, 3.45, 7.81], "Y72": [10.59, 9.27, 4.7], "Y73": [9.08, 3.98, 2.0], "Y74": [9.42, 5.37, 5.15], "Y75": [1.3, 9.39, 7.14], "Y76": [3.5, 6.97, 0.63], "Y77": [10.61, 0.78, 5.13], "Y78": [6.14, 5.49, 2.93], "Y79": [0.55, 7.94, 10.06], "Y80": [7.42, 4.87, 7.98], "Y81": [0.34, 3.37, 10.84], "Y82": [11.73, 9.68, 1.36], "Y83": [3.05, 3.69, 1.46], "Y84": [4.22, 4.07, 6.13], "Y85": [2.85, 0.4, 1.17], "Y86": [11.43, 11.69, 9.73], "Y87": [4.18, 7.09, 7.9], "Y88": [8.35, 10.78, 11.15], "Y89": [3.31, 4.37, 9.44], "Y90": [0.86, 6.01, 7.26], "Y91": [8.53, 7.68, 1.98], "Y92": [6.23, 4.71, 11.03], "Y93": [2.33, 1.22, 7.0], "Y94": [0.31, 6.13, 2.0], "Y95": [6.3, 8.26, 10.08], "Y96": [3.45, 10.3, 9.93], "Y97": [6.14, 1.29, 1.32], "Y98": [5.28, 1.55, 9.31], "Y99": [0.92, 3.1, 4.39], "Y100": [3.65, 7.23, 4.65], "Y101": [4.55, 1.22, 4.29], "Y102": [9.39, 6.13, 10.63], "Y103": [8.68, 2.21, 10.31], "Y104": [2.3, 10.75, 4.1], "S105": [2.15, 4.86, 11.24]}}, "gap_in_hse06_ev": 5.29, "gap_in_r2scan_ev": 4.3, "levels": [{"charges": "+2/+1", "above_valence_edge_in_hse06_ev": 2.35, "below_conduction_edge_in_hse06_ev": 2.94, "above_valence_edge_in_r2scan_ev": 1.49}, {"charges": "+1/0", "above_valence_edge_in_hse06_ev": 1.35, "below_conduction_edge_in_hse06_ev": 3.94, "above_valence_edge_in_r2scan_ev": 0.64}, {"charges": "0/−1", "above_valence_edge_in_hse06_ev": 4.98, "below_conduction_edge_in_hse06_ev": 0.32, "above_valence_edge_in_r2scan_ev": 4.21, "notes_on_hse06": ["Here a carrier lies mainly on the film's atoms beyond the defect's first neighbours at charge −1, in a trap that the film has anyway or that the defect made."]}, {"charges": "+2/0", "above_valence_edge_in_hse06_ev": 1.85, "below_conduction_edge_in_hse06_ev": 3.44, "above_valence_edge_in_r2scan_ev": 1.06}], "vertical_levels": [{"from_charge": "+2", "to_charge": "+1", "above_valence_edge_in_hse06_ev": 5.13, "below_conduction_edge_in_hse06_ev": 0.16}, {"from_charge": "+1", "to_charge": "+2", "above_valence_edge_in_hse06_ev": -0.17, "below_conduction_edge_in_hse06_ev": 5.47, "notes_on_hse06": ["Here it lies within the valence band."]}, {"from_charge": "+1", "to_charge": "0", "above_valence_edge_in_hse06_ev": 2.81, "below_conduction_edge_in_hse06_ev": 2.48}, {"from_charge": "0", "to_charge": "+1", "above_valence_edge_in_hse06_ev": 0.1, "below_conduction_edge_in_hse06_ev": 5.19}], "u_by_charge_in_hse06_ev": {"+1": -1.0}, "states_in_hse06": [{"charge": "+2", "unpaired_electrons": 0, "carriers": "on or beside the defect", "lowest_of_the_charges_tried_at_fermi_levels": "below 1.85 eV", "formation_energy_in_r2scan_ev": 0.68, "correction_included_in_hse06_ev": 0.51, "bonds_of_the_added_S": "O at 1.72, Y at 2.75, Y at 2.76, Y at 3.19 Å", "new_bonds_between_anions": ["O29–S105 at 1.72 Å"], "other_minima": [{"uncorrected_energy_over_this_in_hse06_ev": 0.12, "unpaired_electrons": 0}], "unpaired_electrons_tried_in_either_method": [0, 2], "starts": {"HSE06": 2, "r²SCAN": 15}, "largest_force_ev_per_angstrom": 0.022, "relaxed_positions_of_atoms_that_moved_over_0.15_angstrom": {"O2": [4.82, 6.49, 10.13], "O6": [9.99, 6.59, 3.55], "O9": [6.23, 10.24, 4.79], "O11": [0.42, 10.35, 5.35], "O16": [5.6, 2.63, 5.57], "O18": [7.61, 6.39, 9.67], "O22": [10.58, 4.91, 0.94], "O23": [3.89, 8.1, 2.69], "O25": [9.96, 2.22, 0.55], "O26": [8.6, 3.73, 6.67], "O29": [1.55, 4.46, 9.15], "O30": [0.46, 1.69, 9.11], "O31": [0.6, 8.29, 3.07], "O34": [1.54, 7.35, 0.65], "O37": [6.77, 3.39, 9.38], "O41": [10.21, 11.41, 3.31], "O44": [6.07, 11.81, 7.81], "O45": [9.33, 0.95, 8.64], "O47": [10.38, 11.15, 0.23], "O48": [10.26, 7.81, 0.54], "O51": [0.25, 1.63, 6.26], "O52": [4.69, 9.14, 11.48], "O54": [9.77, 4.04, 9.61], "O57": [11.31, 4.64, 6.21], "O62": [8.05, 9.65, 9.28], "Y65": [5.53, 9.5, 2.2], "Y68": [8.19, 11.4, 7.67], "Y71": [10.42, 2.9, 7.75], "Y72": [10.59, 8.98, 4.62], "Y73": [9.06, 3.77, 2.0], "Y76": [3.67, 7.16, 0.73], "Y77": [10.61, 0.6, 5.01], "Y80": [7.33, 5.01, 7.95], "Y81": [0.22, 3.15, 10.77], "Y88": [8.36, 10.7, 11.34], "Y89": [3.81, 4.29, 9.3], "Y92": [6.3, 4.83, 11.16], "Y98": [5.32, 1.4, 9.25], "Y102": [9.55, 6.06, 10.71], "Y103": [8.49, 2.28, 10.34], "S105": [1.7, 5.47, 10.54]}}, {"charge": "+1", "unpaired_electrons": 1, "carriers": "on or beside the defect", "formation_energy_in_r2scan_ev": 2.17, "correction_included_in_hse06_ev": 0.16, "bonds_of_the_added_S": "Y at 2.74, Y at 2.79, Y at 2.85, Y at 2.85, Y at 2.87, Y at 2.91 Å", "atoms_with_most_spin": [{"atom": "S105", "spin": 0.44}, {"atom": "O34", "spin": 0.41, "from_the_added_atom_angstrom": 2.3, "bonds": "Y at 2.16, Y at 2.31, Y at 2.32, Y at 2.41 Å"}], "unpaired_electrons_tried_in_either_method": [1], "starts": {"HSE06": 1, "r²SCAN": 19}, "largest_force_ev_per_angstrom": 0.028, "relaxed_positions_of_atoms_that_moved_over_0.15_angstrom": {"O2": [4.8, 6.63, 10.17], "O9": [6.29, 10.28, 4.92], "O14": [4.24, 11.28, 2.84], "O22": [10.52, 4.92, 0.79], "O23": [3.88, 8.13, 2.71], "O34": [1.56, 7.47, 0.69], "O48": [10.28, 7.81, 0.47], "O52": [4.68, 9.21, 11.51], "O53": [4.36, 3.36, 10.81], "O54": [9.56, 4.14, 9.6], "Y65": [5.54, 9.53, 2.14], "Y76": [3.7, 7.17, 0.74], "Y81": [0.15, 3.23, 10.81], "Y89": [3.36, 4.22, 9.17], "S105": [1.83, 5.54, 11.02]}}, {"charge": "0", "unpaired_electrons": 0, "lowest_of_the_charges_tried_at_fermi_levels": "above 1.85 eV and below 4.98 eV", "formation_energy_in_r2scan_ev": 2.81, "bonds_of_the_added_S": "Y at 2.65, Y at 2.68, Y at 2.74, Y at 2.82, Y at 2.83, Y at 2.94 Å", "unpaired_electrons_tried_in_either_method": [0], "starts": {"HSE06": 1, "r²SCAN": 11}, "largest_force_ev_per_angstrom": 0.025, "relaxed_positions_of_atoms_that_moved_over_0.15_angstrom": {"O2": [4.77, 6.57, 10.15], "O4": [3.66, 2.43, 8.03], "O6": [10.11, 6.71, 3.47], "O22": [10.49, 4.89, 0.92], "O23": [4.07, 7.88, 2.68], "O25": [9.88, 2.24, 0.64], "O29": [1.15, 4.06, 8.49], "O31": [0.86, 8.81, 3.34], "O34": [1.5, 7.66, 0.87], "O47": [10.3, 11.08, 0.34], "O48": [10.3, 7.74, 0.55], "O54": [9.59, 4.15, 9.63], "O55": [1.46, 11.16, 1.87], "Y72": [10.63, 9.12, 4.71], "Y73": [8.93, 3.79, 1.96], "Y76": [3.58, 7.1, 0.7], "Y79": [0.64, 7.87, 10.15], "Y81": [0.14, 3.21, 10.81], "Y89": [3.34, 4.19, 9.18], "Y104": [2.17, 10.63, 4.04], "S105": [1.85, 5.35, 11.04]}}, {"charge": "−1", "unpaired_electrons": 1, "carriers": "some trapped elsewhere in the film", "lowest_of_the_charges_tried_at_fermi_levels": "above 4.98 eV", "formation_energy_in_r2scan_ev": 7.01, "correction_included_in_hse06_ev": -0.03, "bonds_of_the_added_S": "Y at 2.60, Y at 2.69, Y at 2.77, Y at 2.77, Y at 2.79, Y at 2.97 Å", "atoms_with_most_spin": [{"atom": "Y89", "spin": 0.46, "from_the_added_atom_angstrom": 2.6, "bonds": "O at 2.11, O at 2.15, O at 2.21, S at 2.60, Y at 3.54 Å"}, {"atom": "Y87", "spin": 0.14, "from_the_added_atom_angstrom": 4.2, "bonds": "O at 2.19, O at 2.26, O at 2.30, O at 2.32, O at 2.35, O at 2.39, Y at 3.54 Å"}], "unpaired_electrons_tried_in_either_method": [1], "starts": {"HSE06": 1, "r²SCAN": 17}, "largest_force_ev_per_angstrom": 0.017, "relaxed_positions_of_atoms_that_moved_over_0.15_angstrom": {"O2": [4.99, 6.52, 10.19], "O4": [3.68, 2.4, 7.98], "O6": [10.13, 6.75, 3.5], "O11": [0.36, 10.46, 5.55], "O14": [4.12, 11.07, 2.77], "O17": [8.75, 9.21, 3.62], "O18": [7.83, 6.69, 9.38], "O20": [11.33, 7.9, 6.5], "O22": [10.5, 4.93, 0.95], "O23": [4.14, 7.77, 2.63], "O25": [9.84, 2.28, 0.68], "O29": [1.0, 4.0, 8.62], "O30": [-0.41, 1.66, 9.41], "O31": [0.8, 8.78, 3.29], "O34": [1.56, 7.72, 0.84], "O39": [5.5, 5.22, 7.52], "O40": [10.17, 2.84, 3.7], "O41": [10.16, 11.65, 3.42], "O42": [10.82, 6.82, 9.13], "O47": [10.27, 11.07, 0.29], "O48": [10.34, 7.79, 0.58], "O49": [6.72, 7.61, 3.28], "O55": [1.41, 11.2, 1.88], "Y63": [11.06, 1.15, 2.1], "Y64": [9.45, 8.21, 8.0], "Y72": [10.62, 8.99, 4.74], "Y73": [8.91, 3.85, 1.96], "Y76": [3.63, 7.07, 0.65], "Y79": [0.69, 7.91, 10.14], "Y80": [7.55, 5.0, 7.97], "Y81": [0.09, 3.24, 10.85], "Y87": [4.23, 6.94, 8.0], "Y89": [3.02, 3.89, 9.33], "Y92": [6.07, 4.65, 11.0], "Y93": [2.32, 1.11, 6.88], "Y104": [2.15, 10.62, 4.01], "S105": [1.85, 5.37, 11.13]}}]}